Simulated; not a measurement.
{"formula": "Fe5(TeO3)6Cl2", "space_group": "P1", "property": "band gap and magnetic moments under pressure", "method": {"name": "r²SCAN+U+rVV10 (U = 2.5 eV on Fe), from cells of slightly less and more volume with the shape and atoms relaxed, at 0 K", "program": "dft", "known_error": "In our tests of r²SCAN on nine mostly stiff crystals without moments, the gap's dE/d ln V was on average 1.0 eV from the measured one and its dE/dP 7 meV per GPa, though a soft crystal's error per GPa can be many times that, and those tests say nothing of a magnet's slopes."}, "notes": ["The slopes leave out spin–orbit coupling, which can change them.", "The remaining notes are on the crystal's structure and ground state.", "In our tests on oxides, the gap in r²SCAN with a U missed measured ones by 0.5 eV on average, and was about as often too wide as too narrow.", "r²SCAN+U+rVV10 can choose the wrong magnetic order, or give one to a crystal that really has none.", "With a U, an order of the d orbitals can distort a crystal far more than it really does."], "caution": "Some of these results are doubtful; see the notes after them.", "structure": {"cell": {"a": 4.889, "b": 9.255, "c": 10.249, "alpha": 75.31, "beta": 89.42, "gamma": 75.11}, "sites": [["Fe", "1a", 0, 0, 0], ["Fe", "1a", 0.0467, 0.8217, 0.5942], ["Fe", "1a", 0.232, 0.4943, 0.7542], ["Fe", "1a", 0.5211, 0.907, 0.292], ["Fe", "1a", 0.8241, 0.3197, 0.8476], ["Te", "1a", 0.1259, 0.6714, 0.1814], ["Te", "1a", 0.3488, 0.2607, 0.1015], ["Te", "1a", 0.4468, 0.1081, 0.7219], ["Te", "1a", 0.6036, 0.7175, 0.8702], ["Te", "1a", 0.6976, 0.563, 0.4963], ["Te", "1a", 0.918, 0.1413, 0.4082], ["Cl", "1a", 0.2627, 0.3536, 0.4282], ["Cl", "1a", 0.7704, 0.4596, 0.1692], ["O", "1a", 0.0694, 0.2067, 0.0128], ["O", "1a", 0.1067, 0.0288, 0.5782], ["O", "1a", 0.162, 0.2936, 0.7399], ["O", "1a", 0.2141, 0.0889, 0.2966], ["O", "1a", 0.266, 0.8493, 0.1711], ["O", "1a", 0.3151, 0.9698, 0.8602], ["O", "1a", 0.3181, 0.6957, 0.7477], ["O", "1a", 0.4159, 0.7573, 0.4664], ["O", "1a", 0.4578, 0.38, 0.9321], ["O", "1a", 0.5909, 0.4442, 0.6639], ["O", "1a", 0.628, 0.0656, 0.1301], ["O", "1a", 0.7255, 0.1318, 0.8373], ["O", "1a", 0.7439, 0.8494, 0.7279], ["O", "1a", 0.7914, 0.9563, 0.4249], ["O", "1a", 0.8332, 0.7274, 0.2957], ["O", "1a", 0.8854, 0.5308, 0.8523], ["O", "1a", 0.9415, 0.7799, 0.0112], ["O", "1a", 0.9816, 0.621, 0.5826]], "relaxed_in": "r²SCAN+U+rVV10 (U = 2.5 eV on Fe)", "starting_structure": "a calculated one from the Materials Project"}, "values": {"gap_slope_with_pressure_meV_per_GPa": 2.7, "gap_slope_with_log_volume_eV": -0.15, "least_direct_gap_slope_with_log_volume_eV": -0.09, "log_moment_slope_with_log_volume": 0.03, "hydrostatic_bulk_modulus_GPa": 58.0}, "ground_state": {"method": "r²SCAN+U+rVV10", "program": "dft", "energy_above_hull_meV_per_atom": 6, "band_gap_eV": 0.79, "band_gap_with_spin_orbit_eV": 0.78, "magnetic_order": "ferrimagnetic"}, "notes_on_the_results": {"notes": ["With 2% less and more volume (steps of 0.02 in ln V), and the shape and atoms relaxed, in the same magnetic order, the pressure changes by +1.27 and −1.05 GPa, which is a bulk modulus of 58.0 GPa. Each 1% of volume changes a by 0.17%, b by 0.39% and c by 0.54%, and the angles too.", "The r²SCAN+U+rVV10 gap changes by +1 meV when squeezed and by −5 meV when stretched, so dE/d ln V is −0.15 eV and dE/dP is 2.7 meV per GPa. The two sides differ, so that slope is rough.", "The least direct gap changes by 0 meV when squeezed and by −3 meV when stretched, so its dE/d ln V is −0.09 eV and its dE/dP is 1.5 meV per GPa. The two sides differ, so that slope is rough.", "The integral of the spin density's size, which is 0.76 μB per atom, changes by −0.06% when squeezed and by +0.05% when stretched, so d ln m/d ln V is 0.03. The net moment doesn't change.", "A slope of under 1 eV in the volume is within the method's error, so even its sign is unsure.", "The remaining notes are on the crystal's structure and ground state.", "The crystal's relaxation began in space group P-1 with 31 atoms in the primitive cell, and didn't keep that symmetry."]}, "run_times": {"this_property": ["r²SCAN+U+rVV10 relaxation in a fixed cell, 9 runs (31 atoms, 96 k-points, spin-polarised): from 1.9 min (1 step) to 17 min (8 steps) on 16 vCPUs, summing to 80 min.", "r²SCAN+U+rVV10 single point with band energies, 3 runs (31 atoms, 96 k-points, spin-polarised): from 76 s to 2.4 min (both of those: bands at 46 k-points) on 16 vCPUs (AMD EPYC), summing to 5.7 min.", "Together these used 23 vCPU-hours."]}}